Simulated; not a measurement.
{"formula": "Y6MgAl5", "space_group": "Cmmm", "property": "plasma frequency and Fermi velocity", "method": {"name": "r²SCAN", "program": "The DFT code and BoltzTraP2 26.3.1", "known_error": "In our tests on 28 metals, its plasma frequencies missed the measured ones by 13% in the median and were mostly too high, most of all in the magnets Fe and FeSn, at 1.7 and 2.6 times the measured."}, "notes": ["BoltzTraP2 interpolated the bands from 335 irreducible k-points. The sums over the Fermi surface are at 300 K, without spin–orbit coupling. The plasma frequency is Drude's, unscreened. All electrons are taken to have one mean free path λ, which isn't calculated. Correlations that make electrons heavier are left out."], "values": {"plasma_frequency_eV": 2.98, "rms_fermi_velocity_1e5_m_per_s": 4.76, "resistivity_times_mean_free_path_1e-16_ohm_m2": 27.6, "lowest_plasma_frequency_eV": 2.65, "highest_plasma_frequency_eV": 3.17, "resistivity_times_mean_free_path_along_best_axis_1e-16_ohm_m2": 24.2, "resistivity_times_mean_free_path_along_worst_axis_1e-16_ohm_m2": 34.5}, "structure": {"cell": {"a": 5.131, "b": 15.435, "c": 7.237}, "sites": [["Y", "4k", 0, 0, 0.2568], ["Y", "8n", 0, 0.3301, 0.2507], ["Mg", "2b", 0.5, 0, 0], ["Al", "2c", 0.5, 0, 0.5], ["Al", "4i", 0, 0.1599, 0], ["Al", "4j", 0, 0.1654, 0.5]], "relaxed_in": "r²SCAN", "starting_structure": "a calculated one from the Alexandria database"}, "ground_state": {"method": "r²SCAN", "program": "dft", "energy_above_hull_meV_per_atom": 17, "magnetic_order": "none"}, "notes_on_the_results": {"notes": ["The plasma frequency is 3.17 eV along c, 3.10 along b and 2.65 along a, with a root mean square of 2.98. On their own k-mesh, these sums have 0.36 states per eV and atom at the Fermi level.", "The resistivity times λ is 24.2 × 10⁻¹⁶ Ω m² along c, 26.0 along b and 34.5 along a, with a harmonic mean of 27.6."]}, "run_times": {"this_property": ["r²SCAN single point with band energies, 5 runs (12 atoms, 160 k-points): from 8 s (bands at 60 k-points) to 15 s (bands at 320 k-points) on 16 vCPUs, summing to 63 s.", "BoltzTraP2, band interpolation and Boltzmann transport, 3 runs (12 atoms, 5 bands): from 5 s (60 irreducible k-points) to 5 s (335 irreducible k-points) on 4 vCPUs, summing to 15 s.", "Together these used 18 vCPU-minutes."]}}